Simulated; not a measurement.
{"formula": "Y8GeP3S4", "space_group": "R-3m", "property": "surface energy and work function", "of": {"face": "(0 1 -1 2)", "terminations": ["Y4P2S2, with Y4GePS2 at 2.82 Å beneath it as cut", "Y4GePS2, with Y4P2S2 at 2.82 Å beneath it as cut"]}, "method": {"name": "r²SCAN on a slab", "program": "dft", "known_error": "In our r²SCAN tests, work functions were 0.2 eV too low on average and up to 0.7 (37 faces of 16 crystals), and five elements' mean surface energies within 21% of measurement; compounds' are untested."}, "notes": ["The surface stress is rough: in our test on one face of a metal, it went from 0.8 to 1.9 N/m with the mesh and the thickness.", "The cut breaks 6.3 Y–S (2.84 to 2.86 Å), 4.7 Y–P (2.79 Å) and 1.6 Y–Ge (2.80 Å) bonds per nm², for the two new faces together.", "The slab's two sides differ, so its energy and stress are their means, and any pair of numbers is in the order of the terminations.", "The slab is bare and stoichiometric. A learned potential (PET-OMat) chose its cut and starting positions, from which r²SCAN relaxed it, with its middle held. A reconstruction may have been missed, and no other thickness was tried."], "structure": {"cell": {"a": 7.982, "c": 19.531}, "sites": [["Y", "6c", 0, 0, 0.2531], ["Y", "18h", 0.166, 0.834, 0.5856], ["Ge", "3a", 0, 0, 0], ["P", "9e", 0.5, 0, 0], ["S", "3b", 0, 0, 0.5], ["S", "9d", 0.5, 0, 0.5]], "relaxed_in": "r²SCAN", "starting_structure": "a calculated one from the Alexandria database", "slab": {"atoms": 32, "thickness_A": 11.3, "surface_cell": {"a": 7.98, "b": 7.98, "gamma": 90.0}}}, "values": {"mean_surface_energy_J_per_m2": 0.76, "work_function_eV": [2.68, 3.03], "mean_tensile_surface_stress_averaged_over_directions_N_per_m": 1.5, "outer_atoms_move_out_from_slab_middle_A": [{"Y": {"least": -0.19, "greatest": -0.07}, "P": 0.11, "S": 0.07}, {"Y": -0.13, "S": 0.03, "P": 0.06, "Ge": 0.21}]}, "ground_state": {"method": "r²SCAN", "program": "dft", "energy_above_hull_meV_per_atom": 7, "magnetic_order": "none"}, "run_times": {"this_property": ["The learned potential PET-OMat, first guess at the structure, which DFT may not use (16 atoms): 8 s on 4 vCPUs (AMD EPYC).", "The learned potential PET-OMat, screening and relaxations of candidate slabs, 3 runs (at most 112 atoms): from 40 s (1 face) to 2.0 min (12 faces) on 16 vCPUs (AMD EPYC), summing to 3.7 min.", "r²SCAN relaxation in a fixed cell, 4 runs (32 atoms, 25 k-points, cell with vacuum): from 54 s (5 steps) to 2.0 min (4 steps) on 16 vCPUs, summing to 5.1 min.", "r²SCAN single point, 7 runs: from 38 s (16 atoms, 490 k-points) to 90 s (32 atoms, 49 k-points, cell with vacuum) on 16 vCPUs (Intel Xeon), summing to 6.8 min.", "Together these used 4.2 vCPU-hours.", "These runs were for 4 cuts of its faces together."]}}